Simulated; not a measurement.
{"formula": "BaSiTeO6", "space_group": "P312", "property": "phonon spectrum", "method": {"name": "harmonic phonons by finite displacements in r²SCAN", "program": "The DFT code for the forces and phonopy 4.13 for the interpolation, with our own scripts for the force constants and sums", "known_error": "In our tests of r²SCAN on insulators without moments, the highest optical frequency at Γ, without any longitudinal shift, was typically 1.3% from the measured one (91 crystals) and the entropy at 298 K 1.2% (62), with nine in ten within about 6 and 4%, but one soft polar mode was 30% too low."}, "notes": ["The force constants are from frozen waves at 8 distinct wavevectors, on a superlattice that is at least 15 Å across.", "The LO–TO splitting is from Born charges and ε∞ found by perturbation theory with r²SCAN.", "The optical frequencies at Γ are without the shift of the longitudinal modes.", "The sums over the modes are given whether or not the crystal survives to each temperature, and leave out anharmonicity and thermal expansion.", "An instability between the calculated wavevectors could be missed, as could a weak one to a uniform strain.", "The Debye temperature is that of a Debye spectrum with the same mean frequency, and can lie far from the usual one, which rests on the sound waves.", "The dispersion's lines are in the reciprocal axes of the conventional cell, and run from Γ up to the wave that doubles the primitive cell. A point with * is interpolated, which is least sure for the lowest branches, and can make a real mode imaginary. At ζ = 0 the longitudinal modes have their shift for that direction.", "The values leave out spin–orbit coupling.", "The remaining notes are on the crystal's structure and ground state.", "The gap in r²SCAN is typically 20 to 30% too narrow, by our tests."], "structure": {"cell": {"a": 4.98, "c": 5.849}, "sites": [["Ba", "1a", 0, 0, 0], ["Si", "1d", "1/3", "2/3", 0.5], ["Te", "1f", "2/3", "1/3", 0.5], ["O", "6l", 0.0185, 0.3964, 0.6794]], "relaxed_in": "r²SCAN", "starting_structure": "a calculated one, made by putting other elements into a structure from the Materials Project or the Crystallography Open Database and relaxing it with the learned potential PET-OMat"}, "values": {"has_imaginary_modes": false, "highest_frequency_cm-1": 815, "optical_frequencies_at_gamma_cm-1": [95, 95, 136, 233, 246, 246, 334, 334, 344, 344, 452, 452, 505, 505, 560, 560, 621, 621, 638, 692, 716, 743, 747, 747], "highest_longitudinal_frequency_at_gamma_cm-1": 815, "frequencies_at_zone_boundary_cm-1": {"L": [61, 82, 86, 110, 149, 180, 233, 261, 266, 294, 329, 348, 352, 421, 497, 513, 519, 582, 594, 626, 650, 676, 709, 710, 740, 754, 756], "M": [62, 81, 95, 111, 145, 180, 236, 262, 265, 295, 330, 350, 350, 428, 476, 513, 519, 582, 587, 638, 642, 698, 699, 713, 743, 754, 762], "A": [63, 63, 76, 76, 115, 163, 238, 241, 241, 327, 343, 348, 348, 456, 456, 506, 506, 560, 560, 626, 626, 649, 691, 742, 742, 743, 815]}, "dispersion_cm-1": {"(ζ, 0, 0)": {"ζ = 0": [0, 0, 0, 95, 112, 136, 233, 246, 247, 334, 334, 344, 368, 452, 466, 505, 505, 560, 617, 621, 638, 692, 716, 727, 743, 747, 775], "ζ = 1/4*": [40, 71, 92, 99, 131, 154, 207, 254, 256, 315, 325, 357, 375, 441, 461, 509, 517, 558, 622, 625, 632, 699, 707, 720, 745, 745, 772], "ζ = 1/2": [62, 81, 95, 111, 145, 180, 236, 262, 265, 295, 330, 350, 350, 428, 476, 513, 519, 582, 587, 638, 642, 698, 699, 713, 743, 754, 762]}, "(ζ, ζ, 0)": {"ζ = 0": [0, 0, 0, 95, 112, 136, 233, 246, 247, 334, 334, 344, 368, 452, 466, 505, 505, 560, 617, 621, 638, 692, 716, 727, 743, 747, 775], "ζ = 1/3*": [76, 77, 118, 134, 157, 170, 233, 241, 265, 298, 300, 369, 373, 423, 474, 512, 537, 564, 574, 628, 686, 688, 695, 712, 745, 750, 755], "ζ = 1/2": [62, 81, 95, 111, 145, 180, 236, 262, 265, 295, 330, 350, 350, 428, 476, 513, 519, 582, 587, 638, 642, 698, 699, 713, 743, 754, 762]}, "(0, 0, ζ)": {"ζ = 0": [0, 0, 0, 95, 95, 185, 234, 246, 246, 334, 344, 344, 345, 452, 452, 505, 505, 560, 560, 621, 621, 648, 692, 743, 747, 747, 815], "ζ = 1/4*": [36, 41, 75, 90, 90, 177, 236, 242, 243, 329, 344, 344, 347, 450, 457, 504, 506, 558, 562, 621, 626, 648, 692, 743, 744, 745, 815], "ζ = 1/2": [63, 63, 76, 76, 115, 163, 238, 241, 241, 327, 343, 348, 348, 456, 456, 506, 506, 560, 560, 626, 626, 649, 691, 742, 742, 743, 815]}}, "density_of_states": {"bin_width_cm-1": 50, "percent_of_modes": [1, 10, 8, 4, 6, 7, 6, 7, 3, 4, 7, 5, 9, 5, 12, 6, 0]}, "mean_frequency_cm-1": 425, "mean_frequency_by_element_cm-1": {"Ba": 98, "Si": 484, "Te": 264, "O": 496}, "debye_temperature_of_the_mean_frequency_K": 815, "widest_gap_cm-1": 32, "branch_groups": [{"branches": 9, "range_cm-1": [0, 272], "kinetic_energy_percent": {"O": 38, "Ba": 33, "Te": 23}}, {"branches": 4, "range_cm-1": [294, 382], "kinetic_energy_percent": {"O": 79, "Si": 12}}, {"branches": 2, "range_cm-1": [414, 497], "kinetic_energy_percent": {"O": 76, "Si": 18}}, {"branches": 2, "range_cm-1": [504, 544], "kinetic_energy_percent": {"O": 79, "Si": 14}}, {"branches": 10, "range_cm-1": [556, 815], "kinetic_energy_percent": {"O": 83, "Si": 14}}], "zero_point_energy_meV_per_atom": 79.0, "vibrational_free_energy_meV_per_atom": {"50 K": 79, "100 K": 77, "200 K": 69, "298 K": 55, "600 K": -23, "1000 K": -180}, "vibrational_entropy_J_per_K_mol_atoms": {"50 K": 1.5, "100 K": 4.6, "200 K": 11.2, "298 K": 17.2, "600 K": 31.4, "1000 K": 43.3}, "isochoric_heat_capacity_J_per_K_mol_atoms": {"50 K": 2.9, "100 K": 6.5, "200 K": 12.9, "298 K": 17.3, "600 K": 22.4, "1000 K": 24.0}, "isochoric_specific_heat_at_298_K_J_per_g_K": 0.4, "mean_on_site_force_constant_N_per_m": {"Ba": 95, "Si": 445, "Te": 805, "O": 271}, "rms_displacement_along_one_axis_at_298_K_Å": {"Ba": 0.089, "Si": 0.067, "Te": 0.061, "O": 0.081}, "rms_displacement_along_one_axis_at_0_K_Å": {"Ba": 0.038, "Si": 0.041, "Te": 0.029, "O": 0.054}, "rms_displacement_by_axis_at_298_K_Å": {"Ba": {"c": 0.073, "perpendicular to c": 0.096}, "Si": {"c": 0.077, "perpendicular to c": 0.061}, "Te": {"c": 0.07, "perpendicular to c": 0.055}, "O": {"c": 0.087, "perpendicular to c": 0.079}}}, "ground_state": {"method": "r²SCAN", "program": "dft", "energy_above_hull_meV_per_atom": 18, "magnetic_order": "none"}, "notes_on_the_results": {"notes": ["The zone's boundary is listed only where a wave doubles the cell. The softest mode there has 67% of its kinetic energy on Ba, 16% on Te and 14% on O, and moves the atoms mostly perpendicular to c. Ba moves furthest."]}, "run_times": {"this_property": ["r²SCAN single point, 47 runs: from 11 s (9 atoms, 96 k-points) to 24 s (18 atoms, 48 k-points) on 4 vCPUs (AMD EPYC), summing to 15 min.", "r²SCAN single point, 43 runs: from 9 s to 19 s (both of those: 54 atoms, 16 k-points) on 16 vCPUs, summing to 9.9 min.", "r²SCAN DFPT permittivity and Born charges with their ground state (9 atoms, 81 k-points, further k-points of its own for the field's response): 17 s on 4 vCPUs (AMD EPYC).", "phonopy, phonon spectrum and thermal properties from given force constants (9 atoms): 3 s on 4 vCPUs (AMD EPYC).", "phonopy, phonon density of states from given force constants (9 atoms): 2 s on 4 vCPUs (AMD EPYC).", "phonopy, phonon dispersion from given force constants (9 atoms): 2 s on 4 vCPUs (AMD EPYC).", "Together these used 3.7 vCPU-hours."]}}